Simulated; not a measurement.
{"series": "Core levels after a step on α-cristobalite SiO₂(101) with 4.9 single silanols per nm²: first SbL₃ binds at O–H and loses L as HL; and in this step the radical H takes a hydrogen from the grafted group's L", "what_changes": "the ligand L", "about": "These values are gathered from the members' own records, and the series may have further members that aren't given here. A pair of members is compared in the methods that have both. The methods disagree on it if two put it in opposite orders, each by more than any stated margin, and it's otherwise too close to tell if one is within that margin. Signs are counted likewise. A percentage is null where the mean size is within the margin. Agreement between methods doesn't show that they're right.", "quantities": [{"quantity": "Sb 3d5/2 binding energy from the clean face's vacuum level, in eV", "methods_and_checks": ["Plane-wave PAW DFT in VASP 6.6.1, as the difference of total energies with and without a core hole, corrected on a surface for the hole's periodic images. Each functional takes the same structure, which r²SCAN+rVV10 in our DFT code relaxed, mostly from a learned potential's proposal. Each element's binding energies are tied to one measured line, so the functionals' agreement on their size shows little, and it's their changes between members that test them. The runs have a frozen core, and on our test molecules r²SCAN's 2p shifts of Al, Si, P and S were on average 6 to 7% larger than all-electron PySCF's, by up to 0.6 eV, and some metals' were off by as large a share or more. A small shift whose initial- and final-state parts nearly cancel can be off by a larger one. A member with unlike atoms of an element gives the sort that its note names. Unless the quantity names an element, that atom can be of another element from one member to the next, as the one that binds comes first. Outside metals each face has its own zero, its vacuum level, so a change of binding energy between faces includes that of their potentials, and spectra wouldn't show it as it stands. Members can differ in their site and coverage, and their own records have the known errors."], "members": [{"member": "NMe₂", "note": "3d5/2 of Sb in C4H11N2Sb, bonded to 2 N, and to O of the surface; its own record has a doubt; its sort is unchecked against measurements. Its energy was slow to settle, probably as electrons drifted into a level that the hole pulls down, so every functional's value may include some or all of that transfer.", "HSE06": 535.77, "PBEsol": 535.6}, {"member": "OEt", "note": "3d5/2 of Sb in C4H9O2Sb, bonded to 2 O, and to O of the surface; its own record has a doubt; its sort is unchecked against measurements. Its energy was slow to settle, probably as electrons drifted into a level that the hole pulls down, so every functional's value may include some or all of that transfer.", "HSE06": 536.25, "PBEsol": 535.97}]}, {"quantity": "C 1s binding energy from the clean face's vacuum level, in eV", "methods_and_checks": ["Plane-wave PAW DFT in VASP 6.6.1, as the difference of total energies with and without a core hole, corrected on a surface for the hole's periodic images. Each functional takes the same structure, which r²SCAN+rVV10 in our DFT code relaxed, mostly from a learned potential's proposal. Each element's binding energies are tied to one measured line, so the functionals' agreement on their size shows little, and it's their changes between members that test them. The runs have a frozen core, and on our test molecules r²SCAN's 2p shifts of Al, Si, P and S were on average 6 to 7% larger than all-electron PySCF's, by up to 0.6 eV, and some metals' were off by as large a share or more. A small shift whose initial- and final-state parts nearly cancel can be off by a larger one. A member with unlike atoms of an element gives the sort that its note names. Unless the quantity names an element, that atom can be of another element from one member to the next, as the one that binds comes first. Outside metals each face has its own zero, its vacuum level, so a change of binding energy between faces includes that of their potentials, and spectra wouldn't show it as it stands. Members can differ in their site and coverage, and their own records have the known errors."], "members": [{"member": "NMe₂", "note": "1s of C in C4H11N2Sb, bonded to 2 H and N; its own record has a doubt; its sort is unchecked against measurements. Its energy was slow to settle, probably as electrons drifted into a level that the hole pulls down, so every functional's value may include some or all of that transfer.", "HSE06": 290.15, "PBEsol": 290.3}, {"member": "OEt", "note": "1s of C in C4H9O2Sb, bonded to H, O and C; its own record has a doubt; its sort is unchecked against measurements. Its energy was slow to settle, probably as electrons drifted into a level that the hole pulls down, so every functional's value may include some or all of that transfer.", "HSE06": 291.14, "PBEsol": 291.23}]}, {"quantity": "shift from the substrate's own line, of a surface atom that the species has changed, in eV", "methods_and_checks": ["Plane-wave PAW DFT in VASP 6.6.1, as the difference of total energies with and without a core hole, corrected on a surface for the hole's periodic images. Each functional takes the same structure, which r²SCAN+rVV10 in our DFT code relaxed, mostly from a learned potential's proposal. Each element's binding energies are tied to one measured line, so the functionals' agreement on their size shows little, and it's their changes between members that test them. The runs have a frozen core, and on our test molecules r²SCAN's 2p shifts of Al, Si, P and S were on average 6 to 7% larger than all-electron PySCF's, by up to 0.6 eV, and some metals' were off by as large a share or more. A small shift whose initial- and final-state parts nearly cancel can be off by a larger one. A member with unlike atoms of an element gives the sort that its note names. Unless the quantity names an element, that atom can be of another element from one member to the next, as the one that binds comes first. Outside metals each face has its own zero, its vacuum level, so a change of binding energy between faces includes that of their potentials, and spectra wouldn't show it as it stands. Members can differ in their site and coverage, and their own records have the known errors."], "members": [{"member": "NMe₂", "note": "1s of surface O bonded to Si, and to Sb of the species; its own record has a doubt; its sort is unchecked against measurements. Its energy was slow to settle, probably as electrons drifted into a level that the hole pulls down, so every functional's value may include some or all of that transfer.", "HSE06": -1.22, "PBEsol": -1.07}, {"member": "OEt", "note": "1s of surface O bonded to Si, and to Sb of the species; its own record has a doubt; its sort is unchecked against measurements. Its energy was slow to settle, probably as electrons drifted into a level that the hole pulls down, so every functional's value may include some or all of that transfer.", "HSE06": -0.96, "PBEsol": -0.84}]}]}